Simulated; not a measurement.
{"formula": "K2NaCrBr6", "space_group": "P2_1/c", "property": "Bader charges", "method": {"name": "r²SCAN+U+rVV10 (U = 1 eV on Cr), with Bader's analysis of the density", "program": "our DFT code", "known_error": "In our tests on over 100 crystals, our DFT code's and VASP's mean charges of an element differed by 0.01 e in the median, and by about 0.3 e at most, in perchlorates, where our DFT code's match a calculation with all the electrons."}, "notes": ["A Bader charge is not an oxidation state: in a salt it's usually smaller, and in an alloy it also counts how the atoms share the space.", "Our own script averages the atoms' charges, and gives any maximum of the density on a bond between two like atoms of a non-metal or metalloid to those atoms.", "The remaining notes are on the crystal's structure and ground state.", "In our tests on five chlorides and bromides, the gap in r²SCAN with a U was up to 1.5 eV too narrow.", "r²SCAN+U+rVV10 can choose the wrong magnetic order, or give one to a crystal that really has none."], "caution": "The crystal's structure or ground state is in some doubt; see the notes after the results.", "structure": {"cell": {"a": 7.263, "b": 7.585, "c": 12.786, "beta": 124.81}, "sites": [["K", "4e", 0.2764, 0.0746, 0.7516], ["Na", "2a", 0, 0, 0], ["Cr", "2d", 0.5, 0, 0.5], ["Br", "4e", 0.1827, 0.009, 0.267], ["Br", "4e", 0.2556, 0.6802, 0.0424], ["Br", "4e", 0.3623, 0.2174, 0.0392]], "relaxed_in": "r²SCAN+U+rVV10 (U = 1 eV on Cr)", "starting_structure": "a calculated one from the Alexandria database"}, "values": {"mean_charges_e": {"K": 0.85, "Na": 0.87, "Cr": 1.52, "Br": -0.68}, "mean_basin_volumes_Å3": {"K": 21.5, "Na": 9.3, "Cr": 10.2, "Br": 37.8}}, "ground_state": {"method": "r²SCAN+U+rVV10", "program": "our DFT code", "energy_above_hull_meV_per_atom": 4, "magnetic_order": "ferromagnetic", "kind_of_order_is_decided_in_this_method": false}, "notes_on_the_results": {"notes": ["The remaining notes are on the crystal's structure and ground state.", "The magnetic order is undecided, since the lowest states are too close to rank with confidence. The spins lie 7.3 Å or more apart and hardly couple, so they would be paramagnetic at all but the lowest temperatures."]}, "run_times": {"this_property": ["Our DFT code, r²SCAN+U+rVV10 single point with Bader charges (20 atoms, 72 k-points, spin-polarised): 59 s on 16 vCPUs (Intel Xeon)."]}}